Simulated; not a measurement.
{"formula": "Yb4Mg3H14", "space_group": "P-62m", "property": "phonon spectrum", "method": {"name": "harmonic phonons by finite displacements in r²SCAN", "program": "Our DFT code for the forces and phonopy 4.13 for the interpolation, with our own scripts for the force constants and sums", "known_error": "In our tests of r²SCAN, 11 of 136 crystals with a measured structure had an imaginary mode, and in 7 crystals whose lowest mode was at 20i to 73i cm⁻¹, VASP's lay within 9 cm⁻¹ of it."}, "notes": ["The force constants are from frozen waves at 4 distinct wavevectors, on a superlattice that is at least 12 Å across.", "The LO–TO splitting is from Born charges and ε∞ found by perturbation theory in our DFT code with r²SCAN.", "The optical frequencies at Γ are without the shift of the longitudinal modes.", "The zone's boundary is listed only where a wave doubles the cell.", "The dispersion's lines are in the reciprocal axes of the conventional cell, and run from Γ up to the wave that doubles the primitive cell. A point with * is interpolated, which is least sure for the lowest branches, and can make a real mode imaginary. At ζ = 0 the longitudinal modes have their shift for that direction.", "A negative frequency is an imaginary one.", "The values leave out spin–orbit coupling.", "The remaining notes are on the crystal's structure and ground state.", "r²SCAN binds trivalent Yb too weakly, by about 0.6 eV for each Yb atom beyond its usual error, and divalent YbCl₂ by 0.4, in our tests against measurement.", "r²SCAN puts ytterbium's filled 4f states too high, so the real gap may be much wider than r²SCAN's.", "With spin–orbit coupling a gap in r²SCAN is usually too narrow, so it needn't be nearer the real one than the gap without."], "caution": "Some of these results are doubtful; see the notes after them.", "values": {"has_imaginary_modes": true, "most_imaginary_frequency_cm-1": -119, "most_imaginary_at": "Γ", "highest_frequency_cm-1": 1577, "optical_frequencies_at_gamma_cm-1": [-119, 83, 92, 92, 99, 99, 111, 111, 127, 133, 161, 161, 175, 185, 230, 230, 249, 249, 354, 421, 577, 626, 626, 699, 699, 761, 761, 793, 793, 815, 815, 817, 820, 831, 860, 900, 940, 940, 965, 965, 982, 1003, 1011, 1011, 1037, 1037, 1046, 1046, 1085, 1116, 1116, 1144, 1159, 1159, 1178, 1213, 1544, 1544, 1568, 1568], "highest_longitudinal_frequency_at_gamma_cm-1": 1576, "frequencies_at_zone_boundary_cm-1": {"A": [-92, 54, 54, 70, 70, 70, 75, 104, 104, 106, 108, 110, 110, 160, 160, 172, 194, 231, 231, 248, 248, 354, 469, 586, 625, 625, 721, 721, 739, 739, 765, 765, 815, 827, 833, 833, 838, 859, 963, 964, 964, 976, 976, 982, 989, 989, 1028, 1041, 1041, 1042, 1042, 1092, 1104, 1104, 1149, 1170, 1170, 1187, 1205, 1545, 1545, 1568, 1568], "M": [-54, 38, 71, 72, 74, 85, 86, 92, 94, 99, 119, 135, 148, 149, 179, 183, 186, 228, 236, 245, 274, 350, 358, 494, 660, 683, 727, 734, 736, 765, 788, 793, 802, 803, 818, 820, 843, 882, 909, 934, 936, 958, 966, 968, 1002, 1007, 1034, 1037, 1048, 1060, 1075, 1098, 1122, 1130, 1131, 1158, 1181, 1189, 1193, 1547, 1557, 1563, 1577], "L": [59, 64, 73, 78, 81, 85, 89, 90, 95, 100, 113, 123, 148, 165, 179, 183, 185, 229, 238, 246, 275, 340, 347, 500, 653, 685, 728, 744, 756, 764, 769, 773, 781, 789, 810, 822, 833, 849, 942, 955, 966, 967, 971, 983, 985, 1001, 1002, 1041, 1054, 1064, 1070, 1087, 1104, 1140, 1144, 1171, 1175, 1187, 1189, 1547, 1557, 1563, 1574]}, "dispersion_cm-1": {"(ζ, 0, 0)": {"ζ = 0": [-119, 0, 0, 0, 83, 92, 92, 99, 99, 111, 111, 127, 133, 161, 163, 175, 185, 230, 230, 249, 259, 354, 421, 577, 626, 698, 699, 699, 761, 793, 793, 793, 815, 817, 820, 831, 854, 860, 900, 940, 940, 965, 965, 982, 1003, 1011, 1011, 1037, 1045, 1046, 1066, 1085, 1116, 1116, 1144, 1159, 1159, 1178, 1213, 1544, 1550, 1568, 1576], "ζ = 1/4*": [-93, 40, 41, 62, 70, 91, 92, 93, 93, 111, 116, 125, 135, 159, 164, 185, 202, 228, 229, 246, 265, 343, 394, 532, 649, 691, 713, 720, 748, 769, 791, 794, 804, 814, 819, 837, 843, 868, 906, 937, 938, 962, 965, 977, 998, 1010, 1027, 1038, 1044, 1059, 1073, 1083, 1119, 1121, 1140, 1157, 1170, 1187, 1203, 1546, 1553, 1567, 1576], "ζ = 1/2": [-54, 38, 71, 72, 74, 85, 86, 92, 94, 99, 119, 135, 148, 149, 179, 183, 186, 228, 236, 245, 274, 350, 358, 494, 660, 683, 727, 734, 736, 765, 788, 793, 802, 803, 818, 820, 843, 882, 909, 934, 936, 958, 966, 968, 1002, 1007, 1034, 1037, 1048, 1060, 1075, 1098, 1122, 1130, 1131, 1158, 1181, 1189, 1193, 1547, 1557, 1563, 1577]}, "(ζ, ζ, 0)": {"ζ = 0": [-119, 0, 0, 0, 83, 92, 92, 99, 99, 111, 111, 127, 133, 161, 163, 175, 185, 230, 230, 249, 259, 354, 421, 577, 626, 698, 699, 699, 761, 793, 793, 793, 815, 817, 820, 831, 854, 860, 900, 940, 940, 965, 965, 982, 1003, 1011, 1011, 1037, 1045, 1046, 1066, 1085, 1116, 1116, 1144, 1159, 1159, 1178, 1213, 1544, 1550, 1568, 1576], "ζ = 1/3*": [-6, -6, 71, 76, 76, 79, 88, 88, 104, 104, 108, 109, 137, 167, 167, 169, 169, 225, 243, 314, 314, 317, 317, 485, 673, 673, 725, 728, 764, 764, 770, 794, 794, 807, 807, 838, 838, 881, 910, 935, 935, 962, 962, 965, 1006, 1006, 1036, 1037, 1050, 1050, 1090, 1090, 1127, 1128, 1128, 1155, 1189, 1189, 1189, 1546, 1564, 1564, 1572], "ζ = 1/2": [-54, 38, 71, 72, 74, 85, 86, 92, 94, 99, 119, 135, 148, 149, 179, 183, 186, 228, 236, 245, 274, 350, 358, 494, 660, 683, 727, 734, 736, 765, 788, 793, 802, 803, 818, 820, 843, 882, 909, 934, 936, 958, 966, 968, 1002, 1007, 1034, 1037, 1048, 1060, 1075, 1098, 1122, 1130, 1131, 1158, 1181, 1189, 1193, 1547, 1557, 1563, 1577]}, "(0, 0, ζ)": {"ζ = 0": [-119, 0, 0, 0, 89, 92, 92, 99, 99, 111, 111, 127, 133, 161, 161, 175, 189, 230, 230, 249, 249, 354, 468, 577, 626, 626, 699, 699, 761, 761, 793, 793, 815, 815, 817, 831, 834, 860, 940, 940, 958, 965, 965, 982, 1011, 1011, 1028, 1037, 1037, 1046, 1046, 1085, 1116, 1116, 1159, 1159, 1160, 1178, 1213, 1544, 1544, 1568, 1568], "ζ = 1/4*": [-109, 33, 33, 47, 83, 83, 93, 102, 102, 108, 111, 111, 126, 160, 160, 173, 191, 230, 230, 248, 248, 354, 468, 582, 625, 625, 708, 708, 748, 748, 784, 784, 816, 822, 822, 829, 836, 859, 954, 954, 960, 965, 965, 982, 1004, 1004, 1028, 1038, 1038, 1045, 1045, 1089, 1109, 1109, 1154, 1165, 1165, 1183, 1209, 1545, 1545, 1568, 1568], "ζ = 1/2": [-92, 54, 54, 70, 70, 70, 75, 104, 104, 106, 108, 110, 110, 160, 160, 172, 194, 231, 231, 248, 248, 354, 469, 586, 625, 625, 721, 721, 739, 739, 765, 765, 815, 827, 833, 833, 838, 859, 963, 964, 964, 976, 976, 982, 989, 989, 1028, 1041, 1041, 1042, 1042, 1092, 1104, 1104, 1149, 1170, 1170, 1187, 1205, 1545, 1545, 1568, 1568]}}, "density_of_states": {"bin_width_cm-1": 100, "percent_of_modes": [13, 12, 7, 3, 1, 1, 3, 11, 8, 12, 11, 11, 0, 0, 0, 6], "percent_imaginary": 0.9}, "mean_frequency_cm-1": null, "zero_point_energy_meV_per_atom": null, "vibrational_entropy_J_per_K_mol_atoms": null, "isochoric_heat_capacity_J_per_K_mol_atoms": null}, "structure": {"cell": {"a": 6.115, "c": 6.712}, "sites": [["Yb", "2c", "1/3", "2/3", 0], ["Yb", "2e", 0, 0, 0.2339], ["Mg", "3g", 0.4383, 0, 0.5], ["H", "2d", "1/3", "2/3", 0.5], ["H", "3f", 0.7367, 0, 0], ["H", "3g", 0.7739, 0, 0.5], ["H", "6i", 0.382, 0, 0.2163]], "relaxed_in": "r²SCAN", "starting_structure": "a calculated one from the Materials Project"}, "ground_state": {"method": "r²SCAN", "program": "our DFT code", "energy_above_hull_meV_per_atom": 14, "magnetic_order": "none"}, "notes_on_the_results": {"notes": ["There are imaginary modes at 3 of the 4 wavevectors that were calculated. The lowest calculated mode is 119i cm⁻¹ at Γ. It has 66% of its kinetic energy on H and 34% on Yb, and moves the atoms mostly along c. H moves furthest. So the crystal would distort at 0 K, unless zero-point motion prevents it. Heat can make such a structure stable, which harmonic phonons can't show.", "The sums over the modes don't count as values, since they need every mode to be real. With every imaginary mode, which is 0.9% of all, taken as a real one of the same size, the sums over the zone give a mean frequency of 687 cm⁻¹, a zero-point energy of 127.7 meV per atom, and at 298 K an entropy of 14.8 and a heat capacity of 12.2 J/(K·mol of atoms). The lowest gap in the spectrum runs from 469 to 485 cm⁻¹."]}, "run_times": {"this_property": ["Our DFT code, r²SCAN single point (21 atoms, 288 k-points): 32 s on 4 vCPUs (AMD EPYC).", "Our DFT code, r²SCAN single point, 62 runs: from 17 s (21 atoms, 288 k-points) to 71 s (42 atoms, 144 k-points) on 16 vCPUs (AMD EPYC), summing to 49 min.", "Our DFT code, r²SCAN DFPT permittivity and Born charges with their ground state (21 atoms, 6×6×6 k-mesh, 6×6×6 k-mesh for the field's response in a reduced basis): 1.8 min on 16 vCPUs (AMD EPYC).", "phonopy, phonon spectrum and thermal properties from given force constants (21 atoms): 5 s on 4 vCPUs (AMD EPYC).", "phonopy, phonon density of states from given force constants (21 atoms): 3 s on 4 vCPUs (AMD EPYC).", "phonopy, phonon dispersion from given force constants (21 atoms): 2 s on 4 vCPUs (AMD EPYC).", "Together these used 14 vCPU-hours."]}}